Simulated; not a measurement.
{"formula": "Ag2VO2(AsO4)", "space_group": "P-1", "property": "point defect", "of": {"defect": "V on As's site"}, "method": {"name": "HSE06 supercell at one k-point, with the atoms held where r²SCAN left them after a search in PBEsol, and corrected for its size", "program": "VASP 6.6.1, with our DFT code for the band gap and the permittivities, and pydefect 0.10.1 for the correction"}, "notes": ["Charges from +2 to −2 were calculated, in a supercell of 100 atoms whose images lie 9.8 Å apart. There, at one mean-value k-point, away from Γ, VASP relaxed 24 defect structures with PBEsol, and then, with r²SCAN, the best at each charge that the defect held. A relaxation stops, often at its first step in the second functional, once it is predicted to gain under 4 meV more in the first or 8 meV in the second, and that gain is counted. One that runs out of steps may have up to 50 meV left. The size correction (after Kumagai and Oba) uses a static permittivity of 9 to 27 by axis.", "An electron that might trap itself beside it wasn't sought.", "The remaining notes are on the crystal's structure and ground state.", "r²SCAN puts Cu's and Ag's filled d levels too high, so such a compound's gap is typically 0.8 to 1.5 eV too narrow, and can close."], "caution": "Some of these results are doubtful; see the notes after them.", "structure": {"cell": {"a": 6.424, "b": 6.376, "c": 7.098, "alpha": 92.69, "beta": 115.85, "gamma": 89.47}, "sites": [["Ag", "2i", 0.1098, 0.3851, 0.2106], ["Ag", "2i", 0.3136, 0.5956, 0.6514], ["V", "2i", 0.1196, 0.08, 0.7296], ["As", "2i", 0.3461, 0.8504, 0.1906], ["O", "2i", 0.0022, 0.7952, 0.4999], ["O", "2i", 0.1653, 0.9966, 0.2579], ["O", "2i", 0.2103, 0.2685, 0.9083], ["O", "2i", 0.2259, 0.8114, 0.926], ["O", "2i", 0.3963, 0.6191, 0.3075], ["O", "2i", 0.4075, 0.0053, 0.7201]], "relaxed_in": "r²SCAN", "starting_structure": "a calculated one from the Materials Project"}, "values": {"stable_charges": null, "transition_levels": null}, "ground_state": {"method": "r²SCAN", "program": "our DFT code", "energy_above_hull_meV_per_atom": 1, "magnetic_order": "none"}, "notes_on_the_results": {"notes": ["VASP then ran HSE06 on three of the defect's structures and on the perfect cell, with the atoms held. Those are the states that were stable in r²SCAN or might become so, with any other spin that lay lowest in PBEsol but that neither of the two could hold, and the hybrid hasn't tested any other charge. The valence-band top is the perfect cell's highest level, moved by r²SCAN's step from its k-point to the true top, and the gap of 2.9 eV is HSE06's by our DFT code.", "Its levels in HSE06 aren't settled, since the study in r²SCAN, with self-interaction taken out, traps a hole on it, and the hybrid binds it less than that study does, and by under 0.6 eV if at all, on a structure from that study.", "Counting from the valence-band top, the study from r²SCAN's energies, in the same gap, has (+1/0) at 0.39 eV. That study's energy at a charge of +1 isn't plain r²SCAN's, whose self-interaction tends to spread a carrier. The trapped hole's energy is taken from its orbital, as calculated in the same structure without that carrier. Not all of that study's levels are settled.", "These further numbers aren't settled. A state at a charge of +1 isn't counted, since some of the charge is in a band. If it is counted, then by HSE06's own states, at +2, +1 and 0, (+1/0) lies 0.12 eV above the valence-band top. The energy of so spread a hole depends on the cell. At its one k-point, the perfect crystal's highest filled level lies 0.03 eV below the valence-band top, and the hole gains up to 0.10 eV by exchange with itself.", "The remaining notes are on the crystal's structure and ground state.", "The crystal's relaxation moved far from the starting structure."], "on_the_method": {"known_error": "This sort of defect wasn't checked systematically, but donors' levels deeper than 0.1 eV were 0.3 eV from measured ones on average, and anion vacancies' 0.5 eV."}}, "run_times": {"this_property": ["Our DFT code, r²SCAN single point (20 atoms, 36 k-points): 11 s on 4 vCPUs (AMD EPYC).", "Our DFT code, HSE06 single point with band energies (20 atoms, 36 k-points, bands at 8 k-points): 3.4 min on 16 vCPUs (AMD EPYC).", "Our DFT code, r²SCAN single point with band energies (20 atoms, 72 k-points, bands at 4 k-points): 10 s on 16 vCPUs (AMD EPYC).", "Our DFT code, r²SCAN DFPT Γ-point phonons, permittivity and Born charges with their ground state (20 atoms, 72 k-points, further k-points of its own for the field's response): 2.2 min on 16 vCPUs (AMD EPYC).", "Our DFT code, r²SCAN DFPT Γ-point phonons with their ground state (20 atoms, 240 k-points): 4.2 min on 16 vCPUs (AMD EPYC).", "pydefect, finite-size charge corrections, 28 runs: 2 to 5 s each on 4 vCPUs (AMD EPYC), summing to 82 s.", "Its runs, timed or not, include those on the perfect crystal, and the semilocal search for the defect's structures."]}}